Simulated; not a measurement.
{"formula": "Ca2Ni3PtAs4", "space_group": "P-4m2", "property": "relaxed structure and formation energy", "method": {"name": "r²SCAN", "program": "dft", "known_error": "On compounds other than oxides and halides in our tests, it missed measured formation enthalpies by 0.06 eV per atom and volumes by 1.6% on average. Its competing phases and elements may have used any of our builds. Put on one zero, their energies agreed within 0.13 meV per atom in nine of ten, but about one magnetic run in fifty ended in another state."}, "notes": ["A learned potential took the relaxation's first steps, and DFT finished it. No distortion of lower symmetry was looked for, except any that an order of spins or orbitals brings, so the crystal may be unstable against one.", "The values with spin–orbit coupling rest on a further run, with no atom moved. All the others leave it out.", "The hull is built from a list of measured and predicted phases of these elements, in the same method. Most of those were relaxed by a learned potential and then loosely by DFT, which in a few left the potential's cell as it was.", "In our tests the cohesive energies of 22 transition metals missed by 0.4 eV per atom on average, and a compound carries its elements' errors in proportion.", "The states at the Fermi level are averaged over about 0.1 eV.", "A label such as Ni1 counts that element's sites, in the structure's order.", "Our list of phases has no other structure of this formula, so none was compared."], "structure": {"cell": {"a": 4.178, "c": 9.637}, "sites": [["Ca", "2g", 0, 0.5, 0.2539], ["Ni", "1a", 0, 0, 0], ["Ni", "2g", 0, 0.5, 0.6164], ["Pt", "1b", 0.5, 0.5, 0], ["As", "1c", 0.5, 0.5, 0.5], ["As", "1d", 0, 0, 0.5], ["As", "2g", 0, 0.5, 0.8567]], "relaxed_in": "r²SCAN", "before_relaxation": {"source": "a calculated one from the Alexandria database", "space_group": "P-4m2", "cell": {"a": 4.239, "c": 9.648}, "sites": [["Ca", "2g", 0, 0.5, 0.2527], ["Ni", "1a", 0, 0, 0], ["Ni", "2g", 0, 0.5, 0.6175], ["Pt", "1b", 0.5, 0.5, 0], ["As", "1c", 0.5, 0.5, 0.5], ["As", "1d", 0, 0, 0.5], ["As", "2g", 0, 0.5, 0.8587]]}}, "values": {"formation_energy_eV_per_atom": -0.736, "energy_above_hull_meV_per_atom": 46, "cohesive_energy_eV_per_atom": 4.26, "band_gap_eV": 0.0, "states_at_fermi_level_per_eV_per_atom": 0.5, "unenhanced_sommerfeld_coefficient_mJ_per_K2_per_mol_of_atoms": 1.19, "density_g_per_cm3": 7.41, "volume_Å3_per_atom": 16.82, "magnetic_order": "none", "formation_energy_with_spin_orbit_eV_per_atom": -0.731, "band_gap_with_spin_orbit_eV": 0.0, "states_at_fermi_level_with_spin_orbit_per_eV_per_atom": 0.5, "dimensions_of_bonding": 3, "is_polar": false, "nearest_neighbours_Å": {"Ni–As": 2.32, "Pt–As": 2.5, "Ca–As": 3.14}, "neighbours": {"Ca": "8 As (4 at 3.14 and 4 at 3.16 Å), 6 Ni (4 at 3.21 and 2 at 3.22 Å) and 2 Pt at 3.22 Å [1 more As at 3.83 Å]", "Ni1": "4 As at 2.50 Å, 4 Pt at 2.95 Å and 4 Ca at 3.22 Å [NiAs₄ tetrahedron]", "Ni2": "5 As (1 at 2.32 and 4 at 2.37 Å) [distorted NiAs₅ square pyramid]", "Pt": "4 As at 2.50 Å, 4 Ni at 2.95 Å and 4 Ca at 3.22 Å [PtAs₄ tetrahedron]", "As1 and As2": "4 Ni at 2.37 Å and 4 Ca at 3.16 Å", "As3": "3 Ni (1 at 2.32 and 2 at 2.50 Å), 2 Pt at 2.50 Å and 4 Ca at 3.14 Å"}, "shortest_distances_of_other_pairs_Å": {"Ni–Ni": 3.71}, "lowest_mixture_of_other_formulas": [{"formula": "CaNi2As2", "space_group": "I4/mmm", "share_of_atoms": 0.571, "formation_energy_eV_per_atom": -0.726, "structure_is_from": "the Materials Project"}, {"formula": "CaPtAs", "space_group": "I4_1md", "share_of_atoms": 0.214, "formation_energy_eV_per_atom": -1.153, "structure_is_from": "Alexandria"}, {"formula": "CaNi5As3", "space_group": "Cmcm", "share_of_atoms": 0.129, "formation_energy_eV_per_atom": -0.536, "structure_is_by_analogy": true}, {"formula": "PtAs2", "space_group": "Pa-3", "share_of_atoms": 0.086, "formation_energy_eV_per_atom": -0.592, "structure_is_from": "the Materials Project"}], "energy_above_that_mixture_meV_per_atom": 46}, "notes_on_the_results": {"notes": ["Through its 8 As, Ca shares faces with 4 Ca and 5 Ni, edges with 4 Ca, 2 Ni and 2 Pt, and corners with 4 Ca, 8 Ni and 4 Pt. Through its 4 As, Ni1 shares edges with 4 Ca and 4 Pt, and corners with 8 Ca and 8 Ni (Ni–As–Ni 113 to 123°). Through its 5 As, Ni2 shares faces with 5 Ca, edges with 4 Ni, and corners with 4 Ca, 6 Ni (Ni–As–Ni 123 to 124°) and 2 Pt. Through its 4 As, Pt shares edges with 4 Ca and 4 Ni, and corners with 8 Ca, 4 Ni and 4 Pt (Pt–As–Pt 113°).", "The formation energy is relative to fcc Ca, ferromagnetic fcc Ni, fcc Pt and black As (not its usual form).", "No lower state came from starting with parallel or opposed spins. The first, coarse run had moments, which died in the relaxation."]}, "run_times": {"relaxation_and_ground_state": ["The learned potential PET-OMat, first guess at the structure, which DFT may not use (10 atoms): 8 s on 4 vCPUs (Intel Xeon).", "r²SCAN single point, 10 runs: from 14 s (10 atoms, 196 k-points, light settings) to 61 s (20 atoms, 100 k-points, spin-polarised, light settings) on 4 vCPUs (AMD EPYC), summing to 4.8 min.", "r²SCAN single point (20 atoms, 128 k-points, spin-polarised, light settings): 40 s on 16 vCPUs (AMD EPYC).", "r²SCAN relaxation, 2 runs (10 atoms, 256 k-points, spin-polarised, 5 steps): 20 to 23 s each on 16 vCPUs (AMD EPYC).", "r²SCAN single point with band energies (10 atoms, 256 k-points, bands at 144 k-points): 17 s on 16 vCPUs (AMD EPYC).", "r²SCAN single point with density of states (10 atoms, 147 k-points, 1,176-point k-mesh for the density of states): 33 s on 4 vCPUs (AMD EPYC).", "r²SCAN+SOC single point with density of states (10 atoms, 147 k-points, 1,176-point k-mesh for the density of states): 39 s on 16 vCPUs (AMD EPYC).", "Together these used 59 vCPU-minutes."]}}